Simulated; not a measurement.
{"formula": "C16H13ClINO", "space_group": "P-1", "property": "relaxed structure and formation energy", "method": {"name": "r²SCAN+rVV10", "program": "dft", "known_error": "On molecular and organic crystals with hydrogen in our tests, none with a Hubbard U, it put 14 formation energies 0.1 eV per atom below their measured enthalpies, and made volumes 5% too small, on average. Its competing phases and elements may have used any of our builds. Put on one zero, their energies agreed within 0.13 meV per atom in nine of ten, but about one magnetic run in fifty ended in another state."}, "notes": ["DFT took every step of the relaxation. No distortion of lower symmetry was looked for, except any that an order of spins or orbitals brings, so the crystal may be unstable against one.", "The values with spin–orbit coupling rest on a further run, with no atom moved. All the others leave it out.", "The hull is built from a list of measured and predicted phases of these elements, in the same method. Most of those were relaxed by a learned potential and then loosely by DFT, which in a few left the potential's cell as it was.", "The formation energy leaves out zero-point energy, which matters with so much hydrogen.", "The cohesive energy is relative to free atoms, and not to free molecules.", "An organic compound can lie far above the hull and still keep, since its bonds change only over high barriers.", "The groups are judged by their atoms' distances, and leave out bonds to metals.", "A label such as C1 counts that element's sites, in the structure's order.", "The formation energy is relative to graphite, H₂ molecules, O₂ molecules, N₂ molecules, solid I₂ and Cl₂ molecules.", "Our list of phases has no other structure of this formula, so none was compared.", "In a crystal of molecules, the gap in r²SCAN+rVV10 was typically 35 to 45% narrower than by G₀W₀ in our tests."], "values": {"formation_energy_eV_per_atom": -0.047, "energy_above_hull_meV_per_atom": 250, "cohesive_energy_eV_per_atom": 5.02, "band_gap_eV": 2.94, "gap_is_direct": false, "least_direct_gap_eV": 3.0, "density_g_per_cm3": 1.83, "volume_Å3_per_atom": 10.93, "magnetic_order": "none", "formation_energy_with_spin_orbit_eV_per_atom": -0.047, "band_gap_with_spin_orbit_eV": 2.93, "least_direct_gap_with_spin_orbit_eV": 2.99, "covalent_groups_of_non_metals_per_formula_unit": {"C16H13ClINO": 1}, "dimensions_of_bonding": 0, "is_polar": false, "nearest_neighbours_Å": {"C–H": 1.08, "C–O": 1.23, "C–C": 1.35, "C–N": 1.37, "C–Cl": 1.73, "C–I": 2.09}, "neighbours": {"C1, C4, C6, C7, C8, C9, C10, C13, C15 and C16": "1 H at 1.08 to 1.09 Å and 2 C at 1.35 to 1.48 Å (C–C–C 118 to 126°)", "C2": "2 C at 1.39 and 1.40 Å (121° apart) and 1 I at 2.09 Å", "C3": "2 C at 1.39 and 1.40 Å and 1 N at 1.42 Å", "C5": "2 C at 1.39 Å (122° apart) and 1 Cl at 1.73 Å", "C11": "3 H at 1.09 Å and 1 N at 1.45 Å", "C12": "3 C (2 at 1.40 and 1 at 1.46 Å)", "C14": "1 O at 1.23 Å, 1 N at 1.37 Å and 1 C at 1.48 Å", "H1, H2, H3, H4, H5, H6, H7, H8, H9, H10, H11, H12 and H13": "1 C at 1.08 to 1.09 Å", "O": "1 C at 1.23 Å", "N": "3 C (1 at 1.37, 1 at 1.42 and 1 at 1.45 Å)", "I": "1 C at 2.09 Å", "Cl": "1 C at 1.73 Å"}, "lowest_mixture_of_other_formulas": [{"formula": "C", "share_of_atoms": 0.434}, {"formula": "CH4", "space_group": "I-43m", "share_of_atoms": 0.253, "formation_energy_eV_per_atom": -0.258, "structure_is_from": "the Materials Project"}, {"formula": "NH4Cl", "space_group": "P-43m", "share_of_atoms": 0.121, "formation_energy_eV_per_atom": -0.706, "structure_is_from": "the Materials Project"}, {"formula": "(H3O)Cl·2H2O", "space_group": "Cc", "share_of_atoms": 0.111, "formation_energy_eV_per_atom": -1.036, "structure_is_from": "the Materials Project"}, {"formula": "NH4I3", "space_group": "Pnma", "share_of_atoms": 0.081, "formation_energy_eV_per_atom": -0.387, "structure_is_from": "the Materials Project"}], "energy_above_that_mixture_meV_per_atom": 250}, "structure": {"cell": {"a": 8.672, "b": 10.072, "c": 9.941, "alpha": 77.36, "beta": 66, "gamma": 65.69}, "sites": [["C", "2i", -0.0141, 0.3619, 0.446], ["C", "2i", 0.094, 0.829, 0.3104], ["C", "2i", 0.0848, 0.1405, 0.5921], ["C", "2i", 0.122, 0.2342, 0.4675], ["C", "2i", 0.1885, 0.6056, 0.4499], ["C", "2i", 0.1873, 0.5736, 0.9114], ["C", "2i", 0.2319, 0.7013, 0.3294], ["C", "2i", 0.2165, 0.4485, 0.8537], ["C", "2i", 0.2406, 0.5625, 0.0292], ["C", "2i", 0.2621, 0.1637, 0.7621], ["C", "2i", 0.2734, 0.8812, 0.56], ["C", "2i", 0.3011, 0.3098, 0.9113], ["C", "2i", 0.3228, 0.4257, 0.0891], ["C", "2i", 0.3215, 0.0227, 0.7004], ["C", "2i", 0.341, 0.177, 0.8478], ["C", "2i", 0.3539, 0.3001, 0.0303], ["H", "2i", 0.0173, 0.4366, 0.3517], ["H", "2i", 0.1236, 0.6801, 0.8645], ["H", "2i", 0.154, 0.256, 0.7374], ["H", "2i", 0.1494, 0.873, 0.5655], ["H", "2i", 0.178, 0.4576, 0.7605], ["H", "2i", 0.2208, 0.6608, 0.0718], ["H", "2i", 0.2607, 0.2074, 0.3907], ["H", "2i", 0.3697, 0.6747, 0.2516], ["H", "2i", 0.3658, 0.8767, 0.445], ["H", "2i", 0.3672, 0.4157, 0.1796], ["H", "2i", 0.3372, 0.7913, 0.6263], ["H", "2i", 0.4205, 0.1943, 0.0768], ["H", "2i", 0.4465, 0.0796, 0.8709], ["O", "2i", 0.4469, 0.914, 0.7204], ["N", "2i", 0.228, 0.0175, 0.6198], ["I", "2i", 0.1539, 0.9743, 0.1285], ["Cl", "2i", 0.3563, 0.4399, 0.4653]], "relaxed_in": "r²SCAN+rVV10", "before_relaxation": {"source": "a measured one from the Crystallography Open Database", "space_group": "P-1", "cell": {"a": 9.059, "b": 10.262, "c": 10.329, "alpha": 79.1, "beta": 64.9, "gamma": 65.46}, "sites": [["C", "2i", 0.0005, 0.3397, 0.4604], ["C", "2i", 0.0748, 0.8408, 0.3063], ["C", "2i", 0.1, 0.1294, 0.5992], ["C", "2i", 0.1346, 0.2191, 0.4808], ["C", "2i", 0.1697, 0.6301, 0.441], ["C", "2i", 0.1994, 0.5577, 0.9148], ["C", "2i", 0.2093, 0.72, 0.3253], ["C", "2i", 0.2279, 0.4353, 0.8562], ["C", "2i", 0.25, 0.5468, 0.0268], ["C", "2i", 0.2684, 0.1556, 0.7637], ["C", "2i", 0.2922, 0.8747, 0.5556], ["C", "2i", 0.3049, 0.3011, 0.9076], ["C", "2i", 0.3241, 0.4169, 0.0802], ["C", "2i", 0.3248, 0.0142, 0.702], ["C", "2i", 0.3413, 0.1692, 0.8453], ["C", "2i", 0.3543, 0.2918, 0.0214], ["H", "2i", 0.025, 0.3995, 0.3811], ["H", "2i", 0.1465, 0.6473, 0.8793], ["H", "2i", 0.1811, 0.235, 0.7448], ["H", "2i", 0.1937, 0.8456, 0.5922], ["H", "2i", 0.1946, 0.4432, 0.7805], ["H", "2i", 0.2328, 0.6293, 0.0654], ["H", "2i", 0.2495, 0.198, 0.4142], ["H", "2i", 0.3251, 0.6996, 0.2608], ["H", "2i", 0.329, 0.8881, 0.4538], ["H", "2i", 0.3554, 0.4107, 0.1568], ["H", "2i", 0.3876, 0.8021, 0.5777], ["H", "2i", 0.4071, 0.2026, 0.0578], ["H", "2i", 0.4243, 0.086, 0.8649], ["O", "2i", 0.4404, 0.9082, 0.7235], ["N", "2i", 0.2407, 0.01, 0.6216], ["I", "2i", 0.1357, 0.9769, 0.1317], ["Cl", "2i", 0.3383, 0.475, 0.4592]]}}, "measured": ["Measured at an unlisted temperature: a = 9.059 Å, b = 10.262 Å, c = 10.329 Å, α = 79.10°, β = 64.90° and γ = 65.46° (Acta Crystallographica C, 1999; COD 2009034). The relaxed volume is 8.8% smaller. In the measured cell, the relaxed fractional coordinates put the farthest atom 0.55 Å from its measured place."], "notes_on_the_results": {"notes": ["Its volume ends 9% smaller than in the measured structure from which it began. The calculation leaves out thermal and zero-point expansion.", "The strongest bonds, judged by their lengths, form separate C₁₆H₁₃ONICl groups, and the shortest contact between those is H–H at 2.19 Å. Between atoms other than H it is C–O at 3.26 Å.", "No moments survive from a start with parallel spins.", "The band gap is indirect, from the zone-boundary point k = (0.5, 0.5, 0.5) to a point near k = (0.09, −0.41, 0.37). The least direct gap lies at a point near k = (0.23, 0.57, 0.41). Here k is in the reciprocal axes of the conventional cell."]}, "run_times": {"relaxation_and_ground_state": ["The learned potential PET-MAD, first guess at the structure, which DFT may not use (66 atoms): 44 s on 4 vCPUs (AMD EPYC).", "r²SCAN+rVV10 single point, 3 runs (66 atoms): from 11 s (12 k-points) to 33 s (3×3×3 k-mesh, spin-polarised) on 16 vCPUs (AMD EPYC), summing to 71 s.", "r²SCAN+rVV10 relaxation, 7 runs (66 atoms): from 17 s (3×3×3 k-mesh, 2 steps) to 74 s (3×3×3 k-mesh, 16 steps) on 16 vCPUs, summing to 4.5 min.", "r²SCAN+rVV10 single point with band energies, 4 runs (66 atoms, 3×3×3 k-mesh): from 16 s (bands at 15 k-points) to 35 s (bands at 83 k-points) on 16 vCPUs (AMD EPYC), summing to 97 s.", "r²SCAN+rVV10+SOC single point with band energies (66 atoms, 12 k-points, bands at 15 k-points): 30 s on 16 vCPUs (AMD EPYC).", "Together these used 2.1 vCPU-hours."]}}